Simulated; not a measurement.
{"formula": "AlVF5", "space_group": "Immm", "property": "magnetic ground state among collinear orders", "method": {"name": "r²SCAN+U (U = 1 eV on V)", "program": "dft", "known_error": "On oxides and halides with a U in our tests, it told rightly whether a magnet has a net moment or is an antiferromagnet in 158 of 184, missed measured ordered moments by 0.3 μB on average, and gave an order to 10 of 11 that really have none. Its competing phases and elements may have used one too. Put on one zero, their energies agreed within 0.13 meV per atom in nine of ten, but about one magnetic run in fifty ended in another state."}, "notes": ["The moments are spins alone, and a site's is that within a sphere whose radius is about 0.4 of its atom's shortest bond.", "In our tests on five chlorides and bromides, the gap in r²SCAN with a U was up to 1.5 eV too narrow. We have tested no fluoride, whose gap may be several eV too narrow."], "caution": "Some of these results are doubtful; see the notes after them.", "structure": {"cell": {"a": 3.542, "b": 6.204, "c": 7.599}, "sites": [["Al", "2a", 0, 0, 0], ["V", "2c", 0.5, 0.5, 0], ["F", "2b", 0, 0.5, 0.5], ["F", "4g", 0, 0.2962, 0], ["F", "4i", 0, 0, 0.2329]], "relaxed_in": "r²SCAN+U (U = 1 eV on V)", "starting_structure": "a calculated one from the Alexandria database"}, "values": {"magnetic_order": "ferromagnetic", "kind_of_order_is_decided_in_this_method": false, "net_moment_μB_per_formula_unit": 3.0, "magnetisation_T": 0.42, "site_moments_μB": {"V": 2.25}, "list_of_orders": [{"order": "spins opposed in none of the V–V pairs at 3.54 Å and half at 5.21 Å", "energy_meV_per_magnetic_atom": -0.1}, {"order": "spins opposed in none of the V–V pairs at 3.54 Å and 1/4 at 5.21 Å", "energy_meV_per_magnetic_atom": 0.0}, {"order": "parallel spins", "energy_meV_per_magnetic_atom": 0}, {"order": "spins opposed in none of the V–V pairs at 3.54 Å and 3/4 at 5.21 Å", "energy_meV_per_magnetic_atom": 0.0}, {"order": "spins opposed in all of the V–V pairs at 3.54 Å and half at 5.21 Å", "energy_meV_per_magnetic_atom": 2.3}]}, "ground_state": {"method": "r²SCAN+U", "program": "dft", "energy_above_hull_meV_per_atom": 34}, "notes_on_the_results": {"notes": ["By their coarse meshes of k-points, the list's energies can be several meV off.", "The magnetic order is undecided, since the lowest states are too close to rank with confidence. One of them has opposed spins and no net moment, and the values are for another.", "No state is clearly lower than this one, of those found from 11 collinear starts. The list's distances and energies, per V, are from rougher runs with fewer k-points, on the structure relaxed from parallel spins. With the full k-points, and relaxed only where that promised a gain, the best other state lies 0.1 meV per V lower. That is so slight that parallel spins are shown by convention. In the rougher runs, an opposed order at +2.3 meV per V has a gap in r²SCAN+U that is 0.30 eV wider than parallel spins'. The list leaves out further states, from +0.1 up."]}}